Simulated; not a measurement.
{"formula": "Sr2Zn4Sn3Ge", "space_group": "P-4m2", "property": "Bader charges", "method": {"name": "r²SCAN, with Bader's analysis of the density", "program": "our DFT code", "known_error": "In our tests on over 100 crystals, our DFT code's and VASP's mean charges of an element differed by 0.01 e in the median, and by about 0.3 e at most, in perchlorates, where our DFT code's match a calculation with all the electrons."}, "notes": ["Sites are numbered by element in the order of the structure's list, and are given only where an element's atoms differ by 0.05 e or more.", "A Bader charge is not an oxidation state: in a salt it's usually smaller, and in an alloy it also counts how the atoms share the space.", "Our own script averages the atoms' charges, and gives any maximum of the density on a bond between two like atoms of a non-metal or metalloid to those atoms.", "Electrons between the atoms, as in an electride, count as an atom's unless the density has a maximum there.", "The values leave out spin–orbit coupling."], "structure": {"cell": {"a": 4.57, "c": 11.188}, "sites": [["Sr", "2g", 0, 0.5, 0.2523], ["Zn", "1a", 0, 0, 0], ["Zn", "1b", 0.5, 0.5, 0], ["Zn", "2g", 0, 0.5, 0.6296], ["Sn", "1c", 0.5, 0.5, 0.5], ["Sn", "2g", 0, 0.5, 0.8646], ["Ge", "1d", 0, 0, 0.5]], "relaxed_in": "r²SCAN", "starting_structure": "a calculated one from the Alexandria database"}, "values": {"mean_charges_e": {"Sr": 1.4, "Zn": -0.08, "Sn": -0.63, "Ge": -0.61}, "charges_of_unlike_sites_e": {"Zn1": -0.02, "Zn2": -0.02, "Zn3": -0.13, "Sn1": -0.37, "Sn2": -0.77}, "mean_basin_volumes_Å3": {"Sr": 20.3, "Zn": 18.9, "Sn": 30.6, "Ge": 25.7}}, "ground_state": {"method": "r²SCAN", "program": "our DFT code", "energy_above_hull_meV_per_atom": 16, "magnetic_order": "none"}, "run_times": {"this_property": ["Our DFT code, r²SCAN single point with Bader charges (10 atoms, 384 k-points): 40 s on 4 vCPUs (AMD EPYC)."]}}